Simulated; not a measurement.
{"formula": "Sc4ZrNi2Bi", "space_group": "I4/mcm", "property": "electric field gradients and quadrupole couplings", "method": {"name": "r²SCAN", "program": "our DFT code", "known_error": "In our tests on 74 crystals, none a known magnet or with a U, 83 quadrupole couplings lay typically 10% from the measured ones, but small ones can be far off, and in four salts with nearly degenerate d orbitals Fe's Mössbauer splittings were mostly 1.6 to 3 times too large."}, "notes": ["The gradients are for atoms at rest. Vzz is the tensor's principal value of largest size. A coupling is the size of eQVzz/h, for the isotope's tabulated quadrupole moment Q (Stone, IAEA, INDC(NDS)-0833, 2021, and for Bi arXiv:2503.19488). The gradients are calculated with harder PAW data than usual, which can change the gradients at elements other than Bi by about a tenth.", "Spin–orbit coupling is left out, which can move the gradients at and beside Bi. In our tests it moved some heavy elements' by next to nothing, and Bi's in Bi₂Se₃ by over half.", "The gradient at Ni is less sure than the known error says. In our repeats of gradients over 0.3 × 10²¹ V/m² that passed our other checks, our DFT code's and VASP's sizes differed by over a quarter at 17 of 48 sites of Ni and 12 of 44 of Ir, against 4% of all others.", "The gradients are those of the magnetic state, whose order, uneven filling of the orbitals or slight distortion can give a site a gradient or an asymmetry that the structure's symmetry forbids. Where it makes a site's atoms differ, the largest is given. An NQR line leaves out the hyperfine field of that order, which would split it."], "caution": "Some of these results are doubtful; see the notes after them.", "values": {"sites": {"Sc": {"Vzz_1e21_V_per_m2": 1.12, "asymmetry": 0.88, "isotope": "45Sc", "quadrupole_coupling_size_MHz": 5.98, "highest_NQR_line_MHz": 1.17}, "Zr": {"Vzz_1e21_V_per_m2": 10.5, "asymmetry": 0.0, "isotope": "91Zr", "quadrupole_coupling_size_MHz": 44.5, "highest_NQR_line_MHz": 13.3}, "Ni": {"Vzz_1e21_V_per_m2": 4.21, "asymmetry": 0.03, "isotope": "61Ni", "quadrupole_coupling_size_MHz": 16.5, "highest_NQR_line_MHz": 8.24}, "Bi": {"Vzz_1e21_V_per_m2": 21.8, "asymmetry": 0.0, "Vzz_axis": "along c (towards a neighbouring Zr)", "isotope": "209Bi", "quadrupole_coupling_size_MHz": 222, "highest_NQR_line_MHz": 37.1}}}, "structure": {"cell": {"a": 6.963, "c": 13.539}, "sites": [["Sc", "16l", 0.1578, 0.6578, 0.1322], ["Zr", "4c", 0, 0, 0], ["Ni", "8h", 0.3643, 0.8643, 0], ["Bi", "4a", 0, 0, 0.25]], "relaxed_in": "r²SCAN", "starting_structure": "a calculated one, made by putting other elements into a structure from the Materials Project or the Crystallography Open Database and relaxing it with the learned potential PET-OMat"}, "ground_state": {"method": "r²SCAN", "program": "our DFT code", "energy_above_hull_meV_per_atom": 50, "magnetic_order": "ferromagnetic", "kind_of_order_is_decided_in_this_method": false}, "notes_on_the_results": {"notes": ["By Löwdin's projections, Bi's p orbital along the axis of Vzz holds 1.29 electrons, and the two across it 1.40 each on average. These counts move charge from anions to cations, so they compare only between sites with like neighbours, and to about 0.03 electron. In our tests an imbalance of under 0.2 electron followed the gradient poorly.", "At Sc, Zr and Ni, a coarser mesh of k-points may change the gradient by up to a quarter, or by 0.04 × 10²¹ V/m² where it is small.", "Where the asymmetry is near 1, Vzz's sign and axis say little.", "The remaining notes are on the crystal's structure and ground state.", "The magnetic order is undecided, since no order with opposed spins was tried. DFT often gives a metal weak moments that the real one lacks, so this one's may not be real."]}, "run_times": {"this_property": ["Our DFT code, r²SCAN single point with electric field gradients, 2 runs (16 atoms, spin-polarised, 800 eV cutoff): 66 s (245 k-points) and 1.8 min (600 k-points) on 16 vCPUs (AMD EPYC).", "Our DFT code, r²SCAN single point (16 atoms, 245 k-points, spin-polarised): 39 s on 16 vCPUs (AMD EPYC).", "Together these used 57 vCPU-minutes."]}}